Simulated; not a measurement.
{"material": "amorphous SiO₂/largely crystalline HfO₂ with an oxide layer of 75% Ga and 25% Be", "family": "dipole layers between amorphous silica and largely crystalline hafnia", "design": {"dopant": "Be", "codopant": "Ga", "share": 75}, "added_cations_1e14_per_cm2": {"Be": 1.81, "Ga": 5.44}, "method": "Learned potentials made this structure. NEP89 quenched the two films, and PET-MAD relaxed them, and then, with every mass set to 25 u, melted the middle of the stack at 5000 K, held it at 3200 K for 4.5 ps, cooled it to 1400 K in 9 ps and then to 100 K, and relaxed it. r²SCAN at 500 eV (PAW, Γ point, dipole correction) then relaxed it for up to 12 steps, towards 0.12 eV/Å. Atoms tagged 0 stayed where the potentials put them, and those tagged 2 moved as one body. The undoped stacks' and crystalline oxides' values were calculated beforehand in the DFT code, with the same PAW files. A threshold shift is the vacuum step of a blank, which is the same stack with a layer of HfO₂, less this stack's.", "check_against_measurements": "This method missed its check: for six elements, differences between mean shifts were 0.32 V off, where 0.25 was allowed and predicting no change gives 0.44. That supports a large change's direction, and not its size. The other quantities are unchecked. No measured shift was compared for Be. No measured shift was compared for Ga.", "limits": "There is no silicon channel, gate metal or fixed charge, and the layer was put at the interface by hand. The potentials have no explicit long-range electrostatics. PET-MAD's energies favour large dipoles more than r²SCAN's do, so it probably exaggerates differences between layers. The slab's free faces can set its gap. The melt's height is fixed by an assumed volume for each oxide, which the added thickness mostly repeats.", "note": "This is one small glass. Its step scatters from glass to glass by 0.6 to 1.2 V, depending on the layer, so only the mean of many is a prediction. A state's shares are as the DFT code divides it among the atoms, and another division would give other shares.", "zero_of_the_shifts": "The blank only adds HfO₂ to HfO₂, which should shift nothing, yet its vacuum step lies 0.26 ± 0.05 V from that of the stack with no layer, for an unknown cause. So the zero of these shifts is unsure by about that much, and those from the blank were mostly more negative than the measured ones.", "threshold_shift_of_all_cells_V": {"mean": 0.163, "standard_error": 0.08, "cells": 128, "mean_from_the_stack_with_no_layer": 0.428}, "r2SCAN": {"vacuum_step_hafnia_less_silica_eV": -1.468, "slab_gap_eV": 4.254, "highest_filled_state_shares": {"O": 0.94, "Si": 0.0, "Hf": 0.04, "Ga": 0.02, "Be": 0.0}, "lowest_empty_state_shares": {"O": 0.59, "Si": 0.06, "Hf": 0.14, "Ga": 0.21, "Be": 0.01}, "threshold_shift_V": -0.309, "largest_force_left_eV_per_angstrom": 0.079, "dopants": {"Be": {"effective_coordination_number": 2.75, "oxygen_bond_angstrom": 1.554, "share_of_its_oxygens_on_Si": 0.83, "share_of_its_oxygens_on_Hf": 0.33}, "Ga": {"effective_coordination_number": 4.11, "oxygen_bond_angstrom": 1.877, "share_of_its_oxygens_on_Si": 0.42, "share_of_its_oxygens_on_Hf": 0.63}}, "Si_O_Si_bridges": 39, "oxygens_on_one_Si": 18, "O_O_bonds": 0}, "structure_from_the_learned_potentials": {"cell_angstrom": [10.5, 10.5, 29.0], "elements": "O O Si O Si Si Si O O O O Si O O O O O O O Si O Si O Si O Si Si O O Si O Si O O O O O Si O O Si O Si Si O O Si O O O O Si Si O O O Si O Si O O O O O O O O Si O Si Si O O O O O Hf O O Hf Hf Hf O O Hf O O O O O Hf O O Hf Hf Hf Hf O O O O O Hf O Hf O O O Hf O O O O O O O Hf Hf Hf Hf Hf O Hf Hf O O O O O O Hf O O Hf O O O Hf O O Hf O O O O O O Ga O O Be Ga Ga O O O O Ga Ga Ga Be O O", "tags": "1010111001001001011010101001001001000011101110100000010011100111011000101121211111112112222112121211112112212112222211111121211111112111122111111111111111111111111", "positions_angstrom": [[3.62, 1.4, 10.143], [4.858, 1.587, 7.763], [4.957, 6.834, 9.665], [4.294, 5.002, 6.841], [0.304, 2.685, 11.727], [3.412, 2.054, 11.615], [2.396, 8.96, 14.251], [9.667, 4.363, 6.246], [8.791, 8.791, 8.389], [1.81, 2.154, 11.866], [9.619, 6.216, 7.909], [8.195, 3.984, 6.866], [4.116, 5.912, 10.678], [8.882, 0.385, 5.294], [7.023, 5.058, 6.51], [10.394, 3.116, 10.206], [2.601, 3.229, 6.03], [4.124, 1.003, 12.594], [7.936, 2.861, 11.051], [2.325, 1.642, 6.13], [8.898, 7.501, 14.813], [7.65, 1.052, 6.14], [4.061, 3.527, 11.77], [9.894, 7.629, 8.645], [3.55, 6.603, 15.517], [5.708, 5.776, 7.098], [1.197, 8.036, 6.37], [4.795, 1.491, 15.413], [0.794, 8.129, 7.967], [0.125, 5.529, 6.815], [5.811, 7.974, 10.475], [8.999, 10.402, 8.395], [2.305, 1.253, 7.734], [3.569, 8.075, 13.451], [0.942, 1.291, 5.388], [7.701, 0.554, 7.692], [5.988, 5.991, 8.686], [3.509, 1.893, 8.64], [7.26, 10.216, 10.972], [8.087, 7.875, 11.912], [3.701, 5.102, 12.038], [0.524, 9.231, 5.517], [4.489, 6.893, 14.226], [1.114, 2.918, 16.202], [1.151, 8.001, 14.759], [8.339, 3.732, 8.463], [10.362, 7.085, 14.303], [3.242, 3.494, 8.65], [4.696, 9.592, 7.206], [5.389, 7.23, 6.436], [7.774, 2.646, 6.087], [4.857, 0.524, 6.505], [4.173, 8.086, 7.114], [8.646, 5.42, 11.168], [3.883, 7.493, 8.608], [3.593, 0.827, 5.521], [8.893, 2.741, 9.673], [6.157, 8.93, 13.005], [9.269, 6.837, 11.48], [1.544, 5.079, 7.475], [6.196, 0.616, 5.607], [9.881, 1.379, 12.283], [10.476, 3.854, 12.765], [10.064, 7.455, 10.214], [0.556, 6.672, 5.749], [9.068, 1.074, 9.584], [1.707, 10.224, 13.526], [10.387, 0.167, 5.874], [2.803, 8.039, 6.253], [2.924, 4.26, 7.245], [6.795, 8.766, 11.486], [10.269, 0.291, 7.485], [5.064, 2.733, 20.472], [8.45, 0.902, 20.918], [6.097, 4.469, 21.882], [7.676, 2.547, 15.63], [1.822, 6.215, 22.859], [5.015, 6.222, 20.495], [7.396, 5.91, 19.048], [1.346, 6.292, 19.294], [6.663, 6.148, 17.112], [3.778, 0.685, 17.153], [9.941, 6.319, 18.362], [8.449, 7.883, 20.851], [9.507, 0.967, 22.637], [0.5, 8.029, 19.828], [8.256, 4.902, 16.685], [6.095, 0.968, 21.889], [8.293, 2.716, 22.983], [3.152, 7.967, 22.82], [6.985, 6.221, 21.264], [10.385, 6.948, 12.668], [3.137, 4.302, 18.846], [1.822, 9.712, 22.862], [4.077, 7.979, 20.982], [6.986, 2.718, 21.264], [1.668, 2.724, 19.108], [8.291, 6.211, 22.979], [7.498, 9.726, 19.271], [3.488, 9.582, 15.362], [7.902, 0.552, 17.152], [2.176, 9.662, 17.453], [9.509, 4.467, 22.624], [0.108, 5.494, 14.658], [9.067, 4.487, 18.727], [3.148, 0.965, 22.81], [0.07, 2.709, 21.92], [6.664, 9.775, 15.379], [6.985, 9.719, 21.267], [8.528, 4.565, 20.864], [2.546, 6.11, 20.989], [8.291, 9.713, 22.99], [0.07, 6.214, 21.923], [0.069, 9.713, 21.932], [6.095, 7.969, 21.891], [0.782, 4.462, 23.696], [4.094, 4.469, 20.968], [4.096, 0.97, 20.982], [5.213, 0.186, 13.956], [9.028, 4.013, 15.001], [3.522, 5.016, 16.934], [2.227, 4.008, 15.794], [9.507, 7.967, 22.632], [9.025, 8.012, 18.888], [3.15, 4.469, 22.808], [0.216, 2.308, 14.973], [0.36, 1.214, 19.407], [2.524, 9.787, 21.028], [5.285, 1.76, 17.854], [2.096, 6.436, 17.477], [3.441, 8.054, 17.201], [5.02, 9.721, 20.491], [0.782, 0.967, 23.706], [8.855, 0.866, 18.894], [9.963, 9.674, 18.333], [5.971, 7.099, 15.008], [8.005, 2.741, 19.171], [1.821, 2.714, 22.857], [0.781, 7.961, 23.704], [4.83, 6.614, 17.724], [1.394, 9.795, 19.244], [0.506, 4.364, 19.6], [7.928, 4.326, 13.517], [2.561, 2.763, 20.973], [3.0, 8.024, 19.234], [5.456, 4.406, 16.534], [4.723, 5.69, 13.19], [6.723, 9.624, 17.393], [2.216, 5.273, 12.562], [6.962, 1.088, 13.459], [8.165, 4.27, 12.009], [7.319, 8.277, 14.426], [7.969, 0.743, 15.242], [7.592, 7.959, 17.311], [4.907, 9.486, 17.579], [3.044, 0.975, 19.166], [9.305, 10.292, 14.533], [7.955, 1.135, 11.9], [0.204, 0.663, 13.872], [5.998, 2.641, 16.434], [0.886, 5.013, 13.217], [2.023, 1.905, 17.102], [10.475, 3.403, 17.287]]}, "structure_after_r2SCAN": {"cell_angstrom": [10.5, 10.5, 29.0], "elements": "O O Si O Si Si Si O O O O Si O O O O O O O Si O Si O Si O Si Si O O Si O Si O O O O O Si O O Si O Si Si O O Si O O O O Si Si O O O Si O Si O O O O O O O O Si O Si Si O O O O O Hf O O Hf Hf Hf O O Hf O O O O O Hf O O Hf Hf Hf Hf O O O O O Hf O Hf O O O Hf O O O O O O O Hf Hf Hf Hf Hf O Hf Hf O O O O O O Hf O O Hf O O O Hf O O Hf O O O O O O Ga O O Be Ga Ga O O O O Ga Ga Ga Be O O", "tags": "1010111001001001011010101001001001000011101110100000010011100111011000101121211111112112222112121211112112212112222211111121211111112111122111111111111111111111111", "positions_angstrom": [[3.593, 1.328, 10.118], [4.858, 1.587, 7.763], [4.941, 6.808, 9.658], [4.294, 5.002, 6.841], [0.298, 2.614, 11.726], [3.4, 1.975, 11.592], [2.416, 8.818, 14.186], [9.667, 4.363, 6.246], [8.791, 8.791, 8.389], [1.803, 2.08, 11.867], [9.619, 6.216, 7.909], [8.195, 3.984, 6.866], [4.088, 5.874, 10.646], [8.882, 0.385, 5.294], [7.023, 5.058, 6.51], [10.387, 3.105, 10.222], [2.601, 3.229, 6.03], [4.124, 0.944, 12.579], [7.924, 2.818, 11.046], [2.325, 1.642, 6.13], [8.899, 7.361, 14.775], [7.65, 1.052, 6.14], [4.051, 3.448, 11.67], [9.894, 7.629, 8.645], [3.575, 6.394, 15.475], [5.708, 5.776, 7.098], [1.197, 8.036, 6.37], [4.851, 1.332, 15.394], [0.794, 8.129, 7.967], [0.125, 5.529, 6.815], [5.818, 7.921, 10.461], [8.999, 10.402, 8.395], [2.305, 1.253, 7.734], [3.555, 7.884, 13.409], [0.942, 1.291, 5.388], [7.701, 0.554, 7.692], [5.988, 5.991, 8.686], [3.509, 1.893, 8.64], [7.297, 10.127, 10.929], [8.091, 7.794, 11.934], [3.678, 5.01, 11.972], [0.524, 9.231, 5.517], [4.49, 6.724, 14.178], [1.188, 2.685, 16.145], [1.17, 7.881, 14.748], [8.339, 3.732, 8.463], [10.377, 6.966, 14.296], [3.242, 3.494, 8.65], [4.696, 9.592, 7.206], [5.389, 7.23, 6.436], [7.774, 2.646, 6.087], [4.857, 0.524, 6.505], [4.173, 8.086, 7.114], [8.641, 5.351, 11.164], [3.883, 7.493, 8.608], [3.593, 0.827, 5.521], [8.888, 2.737, 9.675], [6.134, 8.838, 12.959], [9.276, 6.764, 11.473], [1.544, 5.079, 7.475], [6.196, 0.616, 5.607], [9.886, 1.292, 12.237], [10.452, 3.748, 12.804], [10.047, 7.426, 10.215], [0.556, 6.672, 5.749], [9.072, 1.068, 9.584], [1.715, 10.044, 13.409], [10.387, 0.167, 5.874], [2.803, 8.039, 6.253], [2.924, 4.26, 7.245], [6.811, 8.693, 11.466], [10.269, 0.291, 7.485], [5.101, 2.458, 20.418], [8.476, 0.635, 20.862], [6.125, 4.195, 21.825], [7.767, 2.35, 15.586], [1.85, 5.942, 22.801], [5.05, 5.946, 20.436], [7.435, 5.655, 18.999], [1.383, 6.031, 19.249], [6.72, 5.904, 17.088], [3.849, 0.441, 17.099], [9.986, 6.061, 18.338], [8.476, 7.623, 20.794], [9.535, 0.693, 22.579], [0.539, 7.775, 19.782], [8.339, 4.685, 16.639], [6.123, 0.695, 21.832], [8.321, 2.443, 22.926], [3.18, 7.693, 22.763], [7.013, 5.948, 21.206], [10.401, 6.827, 12.656], [3.191, 4.033, 18.785], [1.85, 9.439, 22.805], [4.11, 7.703, 20.933], [7.014, 2.444, 21.207], [1.712, 2.47, 19.036], [8.319, 5.937, 22.922], [7.536, 9.473, 19.21], [3.511, 9.471, 15.266], [7.988, 0.312, 17.094], [2.227, 9.408, 17.395], [9.537, 4.193, 22.566], [0.149, 5.383, 14.653], [9.126, 4.23, 18.669], [3.176, 0.691, 22.752], [0.099, 2.435, 21.863], [6.701, 9.614, 15.32], [7.014, 9.445, 21.21], [8.555, 4.296, 20.811], [2.586, 5.848, 20.939], [8.319, 9.439, 22.932], [0.098, 5.941, 21.866], [0.097, 9.439, 21.874], [6.123, 7.695, 21.833], [0.81, 4.188, 23.639], [4.125, 4.192, 20.916], [4.127, 0.696, 20.93], [5.247, 0.091, 13.897], [9.086, 3.837, 14.916], [3.583, 4.773, 16.893], [2.294, 3.777, 15.727], [9.536, 7.693, 22.575], [9.076, 7.764, 18.84], [3.178, 4.195, 22.751], [0.27, 2.104, 14.916], [0.407, 0.964, 19.357], [2.562, 9.516, 20.976], [5.386, 1.468, 17.826], [2.144, 6.164, 17.44], [3.479, 7.804, 17.158], [5.056, 9.445, 20.435], [0.81, 0.693, 23.648], [8.907, 0.614, 18.844], [10.017, 9.421, 18.29], [5.974, 6.945, 14.928], [8.056, 2.484, 19.106], [1.849, 2.44, 22.799], [0.809, 7.688, 23.646], [4.875, 6.364, 17.663], [1.446, 9.54, 19.185], [0.55, 4.099, 19.567], [7.917, 4.234, 13.512], [2.594, 2.491, 20.915], [3.039, 7.764, 19.178], [5.531, 4.164, 16.521], [4.714, 5.526, 13.135], [6.781, 9.394, 17.321], [2.187, 5.161, 12.486], [6.993, 0.978, 13.402], [8.121, 4.208, 11.999], [7.316, 8.115, 14.351], [8.029, 0.544, 15.192], [7.636, 7.72, 17.26], [4.96, 9.221, 17.486], [3.09, 0.709, 19.105], [9.335, 10.118, 14.408], [7.978, 1.057, 11.848], [0.238, 0.506, 13.784], [6.096, 2.409, 16.434], [0.88, 4.928, 13.198], [2.095, 1.652, 17.025], [10.577, 3.152, 17.265]]}, "run_times": ["melt and quench of 2 cells with the learned potential PET-MAD, 64 runs (163 atoms): 2,956 to 6,486 s each on 4 vCPUs (AMD EPYC).", "r²SCAN relaxation, 128 runs (163 atoms): 114 to 1,093 s each on 16 vCPUs (AMD EPYC, Intel Xeon).", "HSE06 single point, 4 runs (163 atoms): 380 to 1,127 s each on 16 vCPUs (AMD EPYC, Intel Xeon)."]}